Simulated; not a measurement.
{"formula": "LaMnTeO6", "space_group": "C2/c", "property": "dielectric response", "method": {"name": "r²SCAN+U (U = 1.7 eV on Mn) finite displacements for the vibrations and the Born charges, by forces and Berry phases, and HSE06 perturbation theory for the electronic permittivity, at 0 K, in its magnetic order", "program": "dft", "known_error": "In our tests of this method on magnetic insulators in which HSE06 gave a value, most of them with a U, the electronic permittivity was typically 5% from the measured one (12 crystals, whose mean errors reached 10%), and the static one typically 7% (15, many measured at room temperature, whose mean errors reached 21%)."}, "notes": ["Perturbation theory here doesn't take r²SCAN with spin, so the electronic permittivity is HSE06's, on the same structure.", "The indices and the reflectance, at normal incidence, hold well below the gap and above the vibrations, and the polarisability is by Clausius and Mossotti's relation. A single permittivity is a mean over directions, and the single index and the reflectance follow from the mean electronic permittivity. The principal indices are listed lowest first, and the birefringence is their spread.", "Tensors have x along a and y in the plane of a and b, and a Born tensor is that of the atom at its site's listed position, with a row for each direction of the field. An element's sites are numbered in the structure's order.", "The listed frequencies are harmonic, at Γ and transverse, with each degenerate set given once. Stability away from Γ wasn't calculated.", "The values leave out spin–orbit coupling.", "The remaining notes are on the crystal's structure and ground state.", "In our tests on oxides, the gap in r²SCAN with a U missed measured ones by 0.5 eV on average, and was about as often too wide as too narrow.", "r²SCAN+U can choose the wrong magnetic order, or give one to a crystal that really has none.", "With a U, an order of the d orbitals can distort a crystal far more than it really does."], "caution": "Some of these results are doubtful; see the notes after them.", "structure": {"cell": {"a": 5.342, "b": 8.825, "c": 10.396, "beta": 91.5}, "sites": [["La", "4a", 0, 0, 0], ["Mn", "4e", 0, 0.3284, 0.25], ["Te", "4e", 0, 0.6646, 0.25], ["O", "8f", 0.1253, 0.4956, 0.3534], ["O", "8f", 0.1617, 0.1962, 0.8628], ["O", "8f", 0.1936, 0.1766, 0.3478]], "relaxed_in": "r²SCAN+U (U = 1.7 eV on Mn)", "starting_structure": "a calculated one from the Open Quantum Materials Database"}, "values": {"static_permittivity": 15.7, "electronic_permittivity": 3.83, "ionic_permittivity": 11.9, "refractive_index": 1.96, "principal_refractive_indices": [1.861, 1.967, 2.042], "birefringence": 0.181, "reflectance_below_the_gap": 0.105, "electronic_polarisability_Å3_per_formula_unit": 14.2, "static_permittivity_tensor": [[18.4, 0, 0], [0, 15.8, 0], [0, 0, 13.1]], "electronic_permittivity_tensor": [[3.85, 0, 0.09], [0, 4.17, 0], [0.09, 0, 3.49]], "born_charges_e": [{"site": "La", "mean": 4.53, "tensor": [[3.96, -0.06, 0.13], [0.03, 4.35, -0.02], [-0.1, -0.23, 5.29]]}, {"site": "Mn", "mean": 3.06, "tensor": [[3.36, 0, 0.14], [0, 3.77, 0], [0.16, 0, 2.05]]}, {"site": "Te", "mean": 5.16, "tensor": [[5.88, 0, -0.53], [0, 5.65, 0], [0.04, 0, 3.94]]}, {"site": "O1", "mean": -2.02, "tensor": [[-1.87, 0.12, -0.53], [-0.08, -2.42, -0.16], [-0.78, -0.12, -1.78]]}, {"site": "O2", "mean": -2.13, "tensor": [[-2.08, 0.07, 0.29], [0.03, -2.28, 0.73], [0.24, 0.9, -2.03]]}, {"site": "O3", "mean": -2.22, "tensor": [[-2.64, 0.41, 0.38], [0.4, -2.19, 0.78], [0.49, 0.71, -1.84]]}], "infrared_active_frequencies_cm-1": [93, 93, 111, 121, 132, 159, 182, 189, 208, 247, 264, 292, 303, 322, 355, 392, 396, 411, 503, 535, 548, 549, 591, 593, 654, 662, 717], "permittivity_that_each_adds": [0.2, 0.13, 2.32, 1.98, 1.25, 0.26, 0.0, 0.69, 0.13, 1.04, 0.51, 0.25, 0.01, 0.05, 0.15, 0.41, 0.8, 0.0, 0.64, 0.29, 0.24, 0.08, 0.03, 0.26, 0.05, 0.11, 0.03], "other_optical_frequencies_cm-1": [85, 86, 125, 176, 199, 231, 271, 287, 307, 327, 328, 360, 396, 419, 421, 508, 543, 568, 575, 589, 647, 663, 722, 737], "highest_polar_longitudinal_frequency_cm-1": 756}, "ground_state": {"method": "r²SCAN+U", "program": "dft", "energy_above_hull_meV_per_atom": 0, "magnetic_order": "ferromagnetic", "kind_of_order_is_decided_in_this_method": false}, "notes_on_the_results": {"notes": ["Of the 11.9 that the ions add to the mean permittivity, 2.32 comes from the vibration at 111 cm⁻¹ (kinetic energy 56% La and 32% O), 1.98 from that at 121 cm⁻¹ (66% La, 16% O and 14% Te) and 1.25 from that at 132 cm⁻¹ (57% La and 27% O). The lowest vibration that adds 0.1 or more is at 93 cm⁻¹ (92% La), and adds 0.20. The polar vibrations' mean frequency, weighted by what each adds and taken over inverse squares, is 153 cm⁻¹.", "The lowest optical vibration's kinetic energy is 45% Te, 36% O and 19% Mn, and the highest one's 83% O and 13% Te.", "Where the gap without exact exchange is narrow or closed, as it is here, HSE06's electronic permittivity can be far off.", "The structure's symmetry forbids piezoelectricity.", "For comparison, the crystal was relaxed again and calculated wholly in PBEsol, with a U of 3.9 eV on Mn. Its volume there is 0.6% smaller. Its gap on the k-mesh is then 1.21 eV. That gives a mean electronic permittivity of 4.58 and a static one of 16.8, with the lowest vibration at 85 cm⁻¹. That relaxation, and any run in PBEsol with phonons or Berry phases, count in this record's times, but not in its values.", "The remaining notes are on the crystal's structure and ground state.", "The crystal's relaxation began in space group P-31c with 18 atoms in the primitive cell, and didn't keep that symmetry.", "The magnetic order is undecided, since the lowest states are too close to rank with confidence.", "The gap depends on the order: in r²SCAN+U and on the same k-points, another state, with opposed spins and no net moment, has a gap that is 0.16 eV wider."]}, "run_times": {"this_property": ["r²SCAN+U finite-difference Γ-point phonons with their ground state (18 atoms, 108 k-points, spin-polarised): 8.1 min on 16 vCPUs (AMD EPYC).", "r²SCAN+U single point with Berry-phase polarisation, 28 runs (18 atoms, 196 k-points, spin-polarised): 18 to 64 s each on 16 vCPUs, summing to 22 min.", "HSE06 single point (18 atoms, 32 k-points, spin-polarised): 3.3 min on 16 vCPUs (AMD EPYC).", "HSE06 DFPT permittivity and Born charges with their ground state (18 atoms, 32 k-points, further k-points of its own for the field's response, spin-polarised): 4.5 min on 32 vCPUs (AMD EPYC).", "PBEsol+U single point, 4 runs (18 atoms, spin-polarised): from 9 s (24 k-points, light settings) to 22 s (42 k-points) on 4 vCPUs (AMD EPYC), summing to 55 s.", "PBEsol+U single point (18 atoms, 180 k-points, spin-polarised): 14 s on 16 vCPUs (AMD EPYC).", "PBEsol+U search for the lowest filling of the orbitals, 2 runs (18 atoms, 12 k-points, spin-polarised, light settings): 8 to 20 s each on 4 vCPUs (AMD EPYC).", "PBEsol+U relaxation (18 atoms, 42 k-points, spin-polarised, 8 steps): 21 s on 16 vCPUs (AMD EPYC).", "PBEsol+U single point with band energies, 2 runs (18 atoms, 180 k-points, spin-polarised): 16 s (bands at 10 k-points) and 24 s (bands at 94 k-points) on 16 vCPUs (AMD EPYC).", "PBEsol+U DFPT Γ-point phonons, permittivity and Born charges with their ground state (18 atoms, 108 k-points, further k-points of its own for the field's response, spin-polarised): 2.5 min on 16 vCPUs (AMD EPYC).", "Together these used 12 vCPU-hours."]}}